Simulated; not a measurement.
{"formula": "Sb2Te", "space_group": "P-3m1", "property": "dilute substitutional solute", "of": {"solute": "Hf"}, "method": {"name": "r²SCAN+rVV10 supercell, relaxed in a fixed cell and corrected for its strain", "program": "dft", "known_error": "In pure non-magnetic metals, plain r²SCAN missed 22 measured heats of solution by 0.13 eV on average and up to 0.5, 32 changes of volume by 0.6 Å³ and up to 3.8, with transition metals' the worst, and 18 bindings with a vacancy by 0.07 eV and up to 0.2, and all three heats at saturation were 0.3 to 0.7 eV too high; no compound was checked."}, "notes": ["One atom of Hf took the place of one of Sb or Te in a supercell of 63 atoms that repeats every 11.4 Å, and the atoms were relaxed in the fixed cell. Each of five unlike sites was calculated.", "An element's sites are numbered in the order in which the structure lists them.", "The values leave out spin–orbit coupling."], "caution": "Some of these results are doubtful; see the notes after them.", "values": {"replaces": "Sb", "site": ["Sb", "2d", "1/3", "2/3", 0.11], "heat_of_solution_from_its_element_eV": -1.48, "chemical_potential_of_the_replaced_atom_for_that_heat_from_its_element_eV": 0.0, "heat_of_solution_at_saturation_eV": 1.03, "change_of_volume_Å3_per_solute_atom": -2.5}, "structure": {"cell": {"a": 4.31, "c": 17.787}, "sites": [["Sb", "2c", 0, 0, 0.3489], ["Sb", "2d", "1/3", "2/3", 0.11], ["Sb", "2d", "1/3", "2/3", 0.4343], ["Te", "1a", 0, 0, 0], ["Te", "2d", "1/3", "2/3", 0.7948]], "relaxed_in": "r²SCAN+rVV10", "starting_structure": "a calculated one from the Materials Project"}, "ground_state": {"method": "r²SCAN+rVV10", "program": "dft", "energy_above_hull_meV_per_atom": 6, "magnetic_order": "none"}, "notes_on_the_results": {"notes": ["Its heat of solution on Sb2 is −1.48 eV, counted from hcp Hf (space group P6_3/mmc), so dissolving it gives off heat. That is for the growth of the host that favours the solute most, with a chemical potential, counted from the element at 0 K, of 0.00 eV for Sb, in equilibrium with elemental Sb. The heat would be 0.31 eV on Sb1, 0.64 eV on Te2, 0.65 eV on Sb3 and 1.20 eV on Te1, in the growth that favours each. At saturation the heat on Sb2 is 1.03 eV, with chemical potentials, counted from the elements at 0 K, of −2.51 eV for Hf and 0.00 eV for Sb, in equilibrium with elemental Sb, solid Sb₈Te₉ and solid HfTe₂ from the Materials Project. The higher the heat at saturation, the less dissolves.", "With the Hf on Sb2, relaxing moves the nearest atoms: 6 Te by 0.18 Å inwards on average. The Hf ends 0.16 Å off the site, and as nearest neighbours has 6 Te at 2.90 Å. By the cell's stress and the host's bulk modulus, each atom of Hf would shrink the crystal by 2.5 Å³, or 8% of a mean atom's volume. The solute is set against the supercell relaxed without it, which lies 0.02 eV above the undistorted crystal. This state has no moments, and no run started with one on the solute.", "On Sb1 the Hf would change the volume by −7.9 Å³, ends 0.73 Å off the site, and has 3 Te at 2.92 Å and 3 Sb at 3.00 Å. On Te2 it would change the volume by −13.3 Å³, ends 1.21 Å off the site, and has 6 Sb at 2.87 to 3.06 Å. On Sb3 it would change the volume by −11.1 Å³, ends 0.92 Å off the site, and has 6 Sb at 2.94 to 2.98 Å. On Te1 it would change the volume by −16.9 Å³, ends 1.39 Å off the site, and has 6 Sb at 2.90 to 3.22 Å and 3 Te at 3.07 to 3.18 Å.", "No site between the atoms was calculated. Each cell was relaxed again after the Hf had been pushed 0.3 Å off its place, so that no symmetry could hold it. That lowered the cell's energy by 1.44 eV for the lone Hf on Te1, and the results above are for that form. A lower form may still have been missed. Zero-point motion and the entropy of vibrations are left out.", "Only the neutral solute was calculated. The host's bands only touch or overlap slightly, so the real crystal may have a gap, and a charged solute may then cost less.", "The remaining notes are on the crystal's structure and ground state.", "The ground state's bands, in r²SCAN+rVV10, touch or overlap only slightly, and that functional can close a real gap."]}, "run_times": {"this_property": ["Choice of a supercell: 4 s on 16 vCPUs (Intel Xeon).", "r²SCAN+rVV10 single point, 3 runs (9 atoms, 168 k-points): 12 to 13 s each on 4 vCPUs (AMD EPYC), summing to 38 s.", "r²SCAN+rVV10 single point, 18 runs (63 atoms): from 35 s (24 k-points) to 2.9 min (9 k-points, spin-polarised) on 16 vCPUs (AMD EPYC), summing to 23 min.", "r²SCAN+rVV10 relaxation in a fixed cell, 16 runs (63 atoms, 9 k-points): from 41 s (6 steps) to 3.3 min (12 steps) on 16 vCPUs (AMD EPYC), summing to 27 min.", "Together these used 13 vCPU-hours.", "Its runs, timed or not, include those on the perfect crystal, but not any shared ones behind its elements' energies and its competing phases."]}}